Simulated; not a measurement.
{"formula": "Sc2Nb3Ge4", "space_group": "Pnma", "property": "electric field gradients and quadrupole couplings", "method": {"name": "r²SCAN", "program": "dft", "known_error": "In our tests on 74 crystals, 83 quadrupole couplings of various elements lay typically 10% from the measured ones, and within 25% four times in five, though small ones can be far off."}, "notes": ["The gradients are for atoms at rest. Vzz is the tensor's principal value of largest size. A coupling is the size of eQVzz/h, for the isotope's tabulated quadrupole moment Q (Stone, IAEA, INDC(NDS)-0833, 2021). A site's number counts its element's sites in the structure's order."], "caution": "Some of these results are doubtful; see the notes after them.", "structure": {"cell": {"a": 6.829, "b": 13.271, "c": 7.006}, "sites": [["Sc", "8d", 0.0066, 0.0947, 0.1772], ["Nb", "4c", 0.1667, 0.25, 0.5111], ["Nb", "8d", 0.157, 0.6261, 0.3282], ["Ge", "4c", 0.0431, 0.25, 0.8884], ["Ge", "4c", 0.3072, 0.25, 0.1469], ["Ge", "8d", 0.1821, 0.0396, 0.5342]], "relaxed_in": "r²SCAN", "starting_structure": "a calculated one from the Materials Project"}, "values": {"sites": {"Sc": {"Vzz_1e21_V_per_m2": -0.94, "asymmetry": 0.71, "isotope": "45Sc", "quadrupole_coupling_size_MHz": 5.02, "highest_NQR_line_MHz": 1.02}, "Nb1": {"Vzz_1e21_V_per_m2": -3.1, "asymmetry": 0.06, "Vzz_axis": "at 21° to its shortest bond (to Ge)", "isotope": "93Nb", "quadrupole_coupling_size_MHz": 24.0, "highest_NQR_line_MHz": 3.99}, "Nb2": {"Vzz_1e21_V_per_m2": 4.59, "asymmetry": 0.96, "Vzz_axis": "at 86° to its shortest bond (to Ge)", "isotope": "93Nb", "quadrupole_coupling_size_MHz": 35.5, "highest_NQR_line_MHz": 5.45}, "Ge1": {"Vzz_1e21_V_per_m2": 6.84, "asymmetry": 0.24, "isotope": "73Ge", "quadrupole_coupling_size_MHz": 32.4, "highest_NQR_line_MHz": 5.38}, "Ge2": {"Vzz_1e21_V_per_m2": 10.0, "asymmetry": 0.56, "isotope": "73Ge", "quadrupole_coupling_size_MHz": 47.4, "highest_NQR_line_MHz": 7.7}, "Ge3": {"Vzz_1e21_V_per_m2": -9.19, "asymmetry": 0.8, "isotope": "73Ge", "quadrupole_coupling_size_MHz": 43.5, "highest_NQR_line_MHz": 6.86}}}, "ground_state": {"method": "r²SCAN", "program": "dft", "energy_above_hull_meV_per_atom": 0, "magnetic_order": "none"}, "notes_on_the_results": {"notes": ["By Löwdin's projections, Nb1's d orbitals hold 4.42 electrons, and dxy + dx²−y² − (dxz + dyz)/2 − dz² is −0.05, with z along the axis of Vzz; Nb2's d orbitals hold 4.43 electrons, and dxy + dx²−y² − (dxz + dyz)/2 − dz² is +0.03, with z along the axis of Vzz. These counts move charge from anions to cations, so they compare only between sites with like neighbours, and to about 0.03 electron. A positive imbalance makes Vzz more positive, but uneven p orbitals, which aren't counted, often outweigh it.", "At Sc, Ge1, Ge2 and Ge3, a coarser mesh of k-points may change the gradient by up to a quarter, or by 0.04 × 10²¹ V/m² where it is small.", "Where the asymmetry is near 1, Vzz's sign and axis say little."]}, "run_times": {"this_property": ["r²SCAN single point with electric field gradients, 2 runs (36 atoms): 26 s (90 k-points) and 42 s (180 k-points) on 16 vCPUs (AMD EPYC).", "r²SCAN single point (36 atoms, 144 k-points): 64 s on 16 vCPUs (AMD EPYC).", "Together these used 35 vCPU-minutes."]}}